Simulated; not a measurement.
{"formula": "GdV0.875Ti0.125O3", "space_group": "Pnma", "property": "random alloy", "of": {"alloy": "GdV1-xTixO3", "x": 0.125}, "method": {"name": "r²SCAN+U (U = 1 eV on V and 1.4 eV on Ti) on a special quasirandom cell of 80 atoms, at 0 K and without the entropy of mixing; the gap is HSE06's without spin–orbit coupling, from that cell's highest filled level to its lowest empty one", "program": "The DFT code, and icet 4.0 for the arrangement", "known_error": "In our tests on seven magnetic oxides of Ti or V, HSE06's gap was 0.9 to 2.2 eV wider than the measured one."}, "notes": ["The gap is that of one small arrangement, whose outermost levels may lie on a few atoms, so it can differ in a larger cell.", "In our tests two codes' mixing energies differed by up to 1.3 meV per atom, which here would be 0.06 eV in the interaction parameter.", "HSE06 can hold up the moments of an open d shell, and open a false gap in a compound that is really a metal, or make a real gap far too wide.", "r²SCAN+U can choose the wrong magnetic order for an end member, or give one to a crystal that really has none.", "The cell holds only 2 Ti atoms, so it is a rough stand-in for a random alloy.", "The distances are means over each shared site's 6 nearest atoms.", "The formation energy is relative to ferromagnetic hcp Gd, V's fitted energy, Ti's fitted energy and O₂'s fitted energy."], "caution": "Some of these results are doubtful; see the notes after them.", "structure": {"cell": {"a": 5.687, "b": 7.617, "c": 5.34}, "sites": [["Gd", "4c", 0.0669, 0.25, 0.4826], [{"V": 0.875, "Ti": 0.125}, "4a", 0, 0, 0], ["O", "4c", 0.4628, 0.25, 0.6053], ["O", "8d", 0.1941, 0.5533, 0.6964]], "relaxed_in": "r²SCAN+U", "starting_structure": "one between the relaxed GdVO3 and GdTiO3, both begun in the structure of GdVO3, which is a calculated one from the Materials Project"}, "values": {"band_gap_eV": 1.06, "mixing_energy_meV_per_atom": -4.4, "interaction_parameter_eV_per_shared_site": -0.202, "formation_energy_eV_per_atom": -3.278, "net_spin_moment_μB_per_atom": 1.03, "mean_sizes_of_spin_moments_in_atomic_spheres_μB": {"Gd": 6.83, "V": 1.59, "Ti": 0.08}, "density_g_per_cm3": 7.35, "volume_Å3_per_atom": 11.57, "volume_above_vegards_law_percent": -0.1, "mean_nearest_neighbour_distances_Å": {"V–O": 2.03, "Ti–O": 1.97}}, "ground_state": {"method": "r²SCAN+U", "program": "dft", "energy_above_hull_meV_per_atom": 0}, "notes_on_the_results": {"notes": ["The cell's spins were started in the ferrimagnetic order that was found for GdVO3, but any on Ti as they lie in GdTiO3, with its ions' orbitals filled as in the end members. No other start was tried, so a lower state may exist, and a real alloy's spins may be disordered. The mixing energy is taken from each end member's own lowest state, which for GdTiO3 is ferrimagnetic.", "Of its spins, 14 of the 14 on V ended against the net moment, and none had turned over.", "The structure is the supercell's average, in GdVO3's symmetry, and the atoms lie up to 0.13 Å from its sites. A learned potential took the relaxation's first steps, and DFT finished it.", "The lowest calculated mixture of competing phases rests on the fitted energy of V, with which that metal's compounds are usually off by 0.1 eV for each of its atoms, and seldom by over 0.3. Alloys and other metal-rich compounds of V are left out in r²SCAN+U, and one of them might lower the mixture."]}, "run_times": {"this_property": ["r²SCAN+U single point, 12 runs (20 atoms, spin-polarised): from 8 s (24 k-points, light settings) to 2.1 min (180 k-points) on 4 vCPUs, summing to 13 min.", "r²SCAN+U single point, 33 runs (spin-polarised, light settings): from 15 s to 1.8 min (both of those: 20 atoms, 90 k-points) on 16 vCPUs, summing to 22 min.", "r²SCAN+U search for the lowest filling of the orbitals, 4 runs (20 atoms, 18 k-points, spin-polarised, light settings): 24 s to 13 min each on 4 vCPUs, summing to 16 min.", "r²SCAN+U relaxation, 2 runs (20 atoms, spin-polarised): 80 s (36 k-points, 9 steps) and 5.1 min (180 k-points, 5 steps) on 4 vCPUs (Intel Xeon).", "r²SCAN+U relaxation (20 atoms, 90 k-points, spin-polarised, 4 steps): 23 s on 16 vCPUs (AMD EPYC).", "r²SCAN+U single point with band energies (20 atoms, 180 k-points, bands at 117 k-points, spin-polarised): 4 s on one H100 GPU.", "r²SCAN+U single point with band energies (20 atoms, 180 k-points, bands at 42 k-points, spin-polarised): 88 s on 4 vCPUs (Intel Xeon Platinum 8488C).", "The learned potential PET-OMat, first guess at the structure, which DFT may not use (20 atoms): 10 s on 4 vCPUs (AMD EPYC).", "r²SCAN+U single point, 26 runs (20 atoms, spin-polarised): from 12 s (24 k-points, light settings) to 37 s (36 k-points, light settings) on 4 vCPUs (AMD EPYC), summing to 11 min.", "r²SCAN+U single point, 20 runs (spin-polarised): from 6 s (20 atoms, 36 k-points, light settings) to 9.0 min (80 atoms, 48 k-points) on 16 vCPUs (AMD EPYC), summing to 13 min.", "r²SCAN+U relaxation, 3 runs (spin-polarised): from 17 s (20 atoms, 36 k-points, 5 steps) to 10 min (80 atoms, 3×3×3 k-mesh, 6 steps) on 16 vCPUs (AMD EPYC), summing to 11 min.", "r²SCAN+U single point with band energies, 7 runs (spin-polarised): from 18 s (20 atoms, 180 k-points, bands at 14 k-points) to 15 min (80 atoms, 48 k-points, bands at 38 k-points) on 16 vCPUs (AMD EPYC), summing to 53 min.", "The learned potential PET-OMat, relaxations of the shaken end members, with the choice of their supercell (80 atoms): 36 s on 4 vCPUs (AMD EPYC).", "icet and the learned potential PET-OMat, search for a special quasirandom structure, and its relaxation to start DFT from (80 atoms): 37 s on 4 vCPUs (AMD EPYC).", "r²SCAN+U relaxation, with its SCF unconverged (80 atoms, 3×3×3 k-mesh, spin-polarised): 47 min on 16 vCPUs (AMD EPYC).", "r²SCAN+U relaxation, unconverged (80 atoms, 3×3×3 k-mesh, spin-polarised, 6 steps): 4.1 h on 32 vCPUs (Intel Xeon).", "r²SCAN+U relaxation, unconverged (80 atoms, 3×3×3 k-mesh, spin-polarised, 6 steps): 23 min on 16 vCPUs (AMD EPYC).", "HSE06 single point with band energies (80 atoms, 8 k-points, bands at 3 k-points, spin-polarised): 13 min on 32 vCPUs (AMD EPYC).", "Together these used 187 vCPU-hours and 4 s of an H100.", "Its runs, timed or not, include those on its pure end members."]}}